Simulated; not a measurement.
{"formula": "Bi4O3(BO3)2", "space_group": "P2_1/c", "property": "relaxed structure and ground state", "method": {"name": "HSEsol", "program": "dft", "in_general": "The crystal is relaxed with density functional theory in a plane-wave PAW code, using HSEsol, a hybrid of PBEsol with a quarter of exact exchange at short range, with spin. DFT starts from a learned potential's guess (PET-MAD or PET-OMat) where that lies near the starting structure, and from the starting structure too where the guess goes far. A few collinear magnetic orders are tried wherever a moment survives, and the relaxation keeps the starting symmetry unless such an order lowers it. All this is at 0 K, for perfectly ordered crystals, without zero-point energy, spin–orbit coupling, a Hubbard U or long-range dispersion forces. Here r²SCAN relaxes each crystal first and searches its magnetic orders. HSEsol then relaxes it again on a coarser k-mesh, and its energy is corrected to the usual mesh by the change that r²SCAN shows between the two. In HSE06, where we tested it, that leaves an error of about 2 meV per atom in an insulator, and up to 20 in a metal. Where both functionals give a crystal no moments and a gap of over 0.15 eV, and r²SCAN shows that the coarser mesh displaces its structure, that is corrected in the same way.", "caveats": ["Spin–orbit coupling, which is left out, may narrow this gap. In our tests on 266 insulators with bismuth, pooled over methods from PBE and r²SCAN to hybrids and G₀W₀, it took 0.45 eV off the gap in the median, and up to 1.7.", "HSEsol keeps HSE06's screening length, which HSE06's authors chose partly by its agreement with 13 solids' measured band gaps, and this crystal may have been among them."]}, "values": {"volume_Å3_per_atom": 13.26, "density_g_per_cm3": 8.36, "formation_energy_eV_per_atom": -1.677, "band_gap_eV": 4.01, "least_direct_gap_eV": 4.01, "magnetic_order": "none"}, "structure": {"cell": {"a": 11.041, "b": 6.563, "c": 10.982, "beta": 91}, "sites": [["Bi", "4e", 0.0039, 0.0767, 0.1582], ["Bi", "4e", 0.1563, 0.5633, 0.0203], ["Bi", "4e", 0.3048, 0.0483, 0.99], ["Bi", "4e", 0.492, 0.0171, 0.3472], ["B", "4e", 0.2512, 0.2331, 0.7655], ["B", "4e", 0.2755, 0.74, 0.2454], ["O", "4e", -0.0004, 0.604, 0.8953], ["O", "4e", 0.1164, 0.5999, 0.5039], ["O", "4e", 0.1587, 0.6773, 0.2202], ["O", "4e", 0.1777, 0.2285, 0.8665], ["O", "4e", 0.2118, 0.1863, 0.1574], ["O", "4e", 0.313, 0.7151, 0.8611], ["O", "4e", 0.3525, 0.7473, 0.6477], ["O", "4e", 0.3645, 0.1553, 0.783], ["O", "4e", 0.4211, 0.1544, 0.5134]], "relaxed_in": "HSEsol", "starting_structure": "a measured one from the Crystallography Open Database", "before_relaxation": {"space_group": "P2_1/c", "cell": {"a": 11.107, "b": 6.627, "c": 11.044, "beta": 91.04}, "sites": [["Bi", "4e", 0.0022, 0.0768, 0.1592], ["Bi", "4e", 0.157, 0.5622, 0.0187], ["Bi", "4e", 0.3053, 0.0476, 0.9915], ["Bi", "4e", 0.492, 0.0177, 0.3469], ["B", "4e", 0.2514, 0.2352, 0.7668], ["B", "4e", 0.2712, 0.742, 0.2476], ["O", "4e", 0.0024, 0.6053, 0.8942], ["O", "4e", 0.1194, 0.6055, 0.502], ["O", "4e", 0.16, 0.6795, 0.2197], ["O", "4e", 0.1788, 0.2291, 0.8674], ["O", "4e", 0.2108, 0.1861, 0.1593], ["O", "4e", 0.3112, 0.7092, 0.8597], ["O", "4e", 0.353, 0.7461, 0.6465], ["O", "4e", 0.3642, 0.1565, 0.7818], ["O", "4e", 0.4203, 0.1528, 0.5125]]}}, "measured": ["Measured at an unlisted temperature: a = 11.107 Å, b = 6.627 Å, c = 11.044 Å and β = 91.04° (Hyman and Perloff, Acta Crystallographica B, 1972; COD 2105402). The relaxed volume is 2.1% smaller. In the measured cell, the relaxed fractional coordinates put every atom within 0.06 Å of its measured place."], "notes_on_the_results": {"notes": ["Relaxed Bi₄O₃(BO₃)₂: space group P2_1/c, 60 atoms in the primitive cell, 13.26 Å³ per atom, 8.36 g/cm³", "Neighbours: Bi1 has 7 O (5 at 2.18 to 2.41 and 2 at 2.84 to 2.86 Å) [2 more O at 3.20 to 3.22 Å]. Bi2 has 8 O (4 at 2.21 to 2.32 and 4 at 2.67 to 2.95 Å) [1 more O at 3.26 Å]. Bi3 has 7 O at 2.27 to 2.65 Å. Bi4 has 6 O at 2.12 to 2.66 Å [1 more O at 3.17 Å]. B1 and B2 have 3 O at 1.36 to 1.39 Å. O1 has 4 Bi (3 at 2.18 to 2.25 and 1 at 2.86 Å). O2 has 4 Bi at 2.21 to 2.41 Å. O3 has 1 B at 1.38 Å and 2 Bi at 2.32 and 2.35 Å. O4 and O7 have 1 B at 1.38 to 1.39 Å and 3 Bi (1 at 2.27 to 2.31 and 2 at 2.65 to 2.84 Å). O5 has 1 B at 1.36 Å and 3 Bi (1 at 2.31, 1 at 2.41 and 1 at 2.95 Å). O6 and O8 have 1 B at 1.36 Å and 3 Bi at 2.43 to 2.67 Å. O9 has 3 Bi (1 at 2.12, 1 at 2.19 and 1 at 2.35 Å). The shortest Bi–B distance is 2.80 Å and Bi–Bi 3.37 Å.", "Formation energy: −1.677 eV per atom, from rhombohedral Bi (space group R-3m), α-rhombohedral B (space group R-3m) and O₂ molecules.", "Magnetism: no moments.", "r²SCAN had relaxed the crystal to 13.65 Å³ per atom.", "Band gap (HSEsol): 4.01 eV, direct, at Γ. Spin–orbit coupling, which is left out, may narrow this gap. In our tests on 266 insulators with bismuth, pooled over methods from PBE and r²SCAN to hybrids and G₀W₀, it took 0.45 eV off the gap in the median, and up to 1.7. On this structure r²SCAN's gap is 3.38 eV, and direct."]}, "run_times": {"this_calculation": ["The learned potential PET-MAD, first guess at the structure, which DFT may not use (60 atoms): 16 s on 4 vCPUs (AMD EPYC).", "r²SCAN single point, 3 runs (60 atoms): from 16 s (12 k-points, spin-polarised) to 48 s (54 k-points) on 16 vCPUs, summing to 86 s.", "r²SCAN single point (60 atoms, 4 k-points): 17 s on 4 vCPUs (Intel Xeon).", "r²SCAN relaxation (60 atoms, 12 k-points, 9 steps): 43 s on 16 vCPUs (Intel Xeon).", "HSEsol relaxation (60 atoms, 4 k-points, 14 steps): 27 min on 16 vCPUs (AMD EPYC).", "r²SCAN single point with band energies, 2 runs (60 atoms, 12 k-points): 14 s (bands at 5 k-points) and 55 s (bands at 58 k-points) on 16 vCPUs (AMD EPYC).", "HSEsol single point (60 atoms, 12 k-points): 2.9 min on 32 vCPUs (AMD EPYC).", "Together these used 9.8 vCPU-hours."]}}